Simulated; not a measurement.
{"material": "amorphous Si₀.₉Er₀.₁O₁.₆₇N₀.₁₉ on GaN", "family": "amorphous insulators on GaN and silicon carbide", "design": {"channel": "GaN", "host": "Si", "guest": "Er", "share": 0.1, "nitrogen": 0.1}, "what": "one periodic stack of amorphous Si₀.₉Er₀.₁O₁.₆₇N₀.₁₉ and GaN(0001), with two interfaces", "formula": "Er4Ga120H18N128O79Si38", "method": "Quenched from the melt with the learned potential PET-MAD, and partly relaxed in r²SCAN (our DFT code) with the channel's inner planes held. The barriers use this stack's line-up, HSE06 edges for the channel, and dielectric-dependent PBE0 edges for the vibrating glass. The channel is two mirrored halves, whose backs are capped with hydrogen and face each other across a gap.", "check_against_measurements": {"summary": "Barriers for holes were compared with 18 photoemission values from three groups, mostly of simple oxides on GaN. A change of insulator within one group's values was 0.63 eV off, against 1.03 eV for predicting no change, but among the metal oxides alone it was hardly better than predicting no change. Barriers for electrons failed the same check (1.6 eV off, no better than no change), and oxynitrides, the interface's own dipole and the other properties are unchecked.", "properties": {"barrier for holes": {"bar": "missed, with an error in a change of 0.63 eV, where 0.5 was allowed and predicting no change gives 1.03", "least_change_taken_as_resolved": "0.65 eV"}}, "failed": {"barrier for electrons": "an error in a change of 1.63 eV, against a bar of 0.50 and 1.60 for predicting no change"}}, "known_limit": "Against 12 measured cases on GaN and SiC, ten of this method's conduction edges were within about 0.8 eV, as often high as low. MgO's was about 3 eV too low, and that of an oxide of Al and Ti 1.5 eV too high. So a change in the barrier for electrons between insulators was no better than predicting none. Where our DFT code holds a lanthanide's 4f shell in the core, it uses pslibrary's PAW files with an added f projector. That projector was set by agreement with VASP, so a repeat in VASP isn't wholly independent.", "caveats": ["The learned potential treated Er as Y. DFT has Er with its 4f shell in the core, so the edges leave out any 4f levels.", "By our own rule, a cell is partly crystallised if its cations' strongest Bragg peak is over half a perfect crystal's. Glassy ones have 0.15 to 0.4 of it, and some lie between.", "The hybrid's gaps of these glasses can miss those of real films by about 2 eV either way. Silica's is 9.9 eV against a measured 8.9 (Afanas'ev and Stesmans, 2000), and MgO's barriers on GaN are 2.3 eV for holes and 0.1 for electrons, against a measured 1.2 and 2.8 (Supardan and colleagues, 2019)."], "against_photoemission": "This very pair wasn't compared. In the check's SiO₂ on GaN, the barrier for holes is within 0.1 eV of the median of 2 series of measurements (whose values span 1.2 eV). Nitrogen moves the valence edge, and this design may miss by another amount.", "quench_ps": 13.8, "partly_crystallised": false, "strongest_bragg_peak_of_the_cations": 0.204, "barriers_ev": {"electrons": 2.718, "holes": 1.87}, "r2scan_gap_at_one_k_point_ev": 1.215, "largest_force_left_ev_angstrom": 0.066, "structure_from_learned_potential": {"lattice_angstrom": [[9.567, 5.524, 0.0], [-9.567, 5.524, 0.0], [0.0, 0.0, 47.375]], "sites_fractional": [["Ga", 0.9985, 0.5082, 0.5909], ["Ga", 0.1825, 0.8452, 0.5929], ["Ga", 0.0017, 0.0027, 0.5911], ["Ga", 0.1671, 0.3369, 0.5941], ["Ga", 0.3311, 0.6856, 0.5915], ["Ga", 0.3312, 0.162, 0.5943], ["Ga", 0.4897, 0.4891, 0.5922], ["Ga", 0.6653, 0.8338, 0.5948], ["Ga", 0.5136, 0.0094, 0.5879], ["Ga", 0.6684, 0.3413, 0.5922], ["Ga", 0.8295, 0.6668, 0.5907], ["Ga", 0.8402, 0.1726, 0.5941], ["N", 0.1648, 0.6725, 0.5771], ["N", 0.3455, 0.006, 0.5764], ["N", 0.1692, 0.17, 0.5794], ["N", 0.3299, 0.5104, 0.5811], ["N", 0.5048, 0.8375, 0.5782], ["N", 0.4967, 0.3273, 0.5778], ["N", 0.6565, 0.6649, 0.5793], ["N", 0.8335, 0.9996, 0.5795], ["N", 0.6785, 0.1778, 0.5789], ["N", 0.8318, 0.5035, 0.577], ["N", 0.0049, 0.8361, 0.5804], ["N", 0.0014, 0.3394, 0.5794], ["Ga", 0.1664, 0.6674, 0.5368], ["Ga", 0.3343, 0.001, 0.5365], ["Ga", 0.1681, 0.1676, 0.538], ["Ga", 0.3324, 0.5012, 0.5384], ["Ga", 0.5008, 0.8331, 0.537], ["Ga", 0.4994, 0.3317, 0.5374], ["Ga", 0.6644, 0.6665, 0.5379], ["Ga", 0.8328, 0.9997, 0.538], ["Ga", 0.6695, 0.1696, 0.5374], ["Ga", 0.8329, 0.5, 0.5368], ["Ga", 0.0012, 0.8335, 0.538], ["Ga", 0.0, 0.3339, 0.5381], ["N", 0.0, 0.5, 0.5239], ["N", 0.1667, 0.8333, 0.5239], ["N", 0.0, 0.0, 0.5239], ["N", 0.1667, 0.3333, 0.5239], ["N", 0.3333, 0.6667, 0.5239], ["N", 0.3333, 0.1667, 0.5239], ["N", 0.5, 0.5, 0.5239], ["N", 0.6667, 0.8333, 0.5239], ["N", 0.5, 0.0, 0.5239], ["N", 0.6667, 0.3333, 0.5239], ["N", 0.8333, 0.6667, 0.5239], ["N", 0.8333, 0.1667, 0.5239], ["Ga", 0.0, 0.5, 0.4826], ["Ga", 0.1667, 0.8333, 0.4826], ["Ga", 0.0, 0.0, 0.4826], ["Ga", 0.1667, 0.3333, 0.4826], ["Ga", 0.3333, 0.6667, 0.4826], ["Ga", 0.3333, 0.1667, 0.4826], ["Ga", 0.5, 0.5, 0.4826], ["Ga", 0.6667, 0.8333, 0.4826], ["Ga", 0.5, 0.0, 0.4826], ["Ga", 0.6667, 0.3333, 0.4826], ["Ga", 0.8333, 0.6667, 0.4826], ["Ga", 0.8333, 0.1667, 0.4826], ["N", 0.1667, 0.6667, 0.4691], ["N", 0.3333, 1.0, 0.4691], ["N", 0.1667, 0.1667, 0.4691], ["N", 0.3333, 0.5, 0.4691], ["N", 0.5, 0.8333, 0.4691], ["N", 0.5, 0.3333, 0.4691], ["N", 0.6667, 0.6667, 0.4691], ["N", 0.8333, 1.0, 0.4691], ["N", 0.6667, 0.1667, 0.4691], ["N", 0.8333, 0.5, 0.4691], ["N", 0.0, 0.8333, 0.4691], ["N", 1.0, 0.3333, 0.4691], ["Ga", 0.1667, 0.6667, 0.4278], ["Ga", 0.3333, 1.0, 0.4278], ["Ga", 0.1667, 0.1667, 0.4278], ["Ga", 0.3333, 0.5, 0.4278], ["Ga", 0.5, 0.8333, 0.4278], ["Ga", 0.5, 0.3333, 0.4278], ["Ga", 0.6667, 0.6667, 0.4278], ["Ga", 0.8333, 1.0, 0.4278], ["Ga", 0.6667, 0.1667, 0.4278], ["Ga", 0.8333, 0.5, 0.4278], ["Ga", 0.0, 0.8333, 0.4278], ["Ga", 1.0, 0.3333, 0.4278], ["N", 0.0, 0.5, 0.4143], ["N", 0.1667, 0.8333, 0.4143], ["N", 0.0, 0.0, 0.4143], ["N", 0.1667, 0.3333, 0.4143], ["N", 0.3333, 0.6667, 0.4143], ["N", 0.3333, 0.1667, 0.4143], ["N", 0.5, 0.5, 0.4143], ["N", 0.6667, 0.8333, 0.4143], ["N", 0.5, 0.0, 0.4143], ["N", 0.6667, 0.3333, 0.4143], ["N", 0.8333, 0.6667, 0.4143], ["N", 0.8333, 0.1667, 0.4143], ["Ga", 0.0, 0.5, 0.373], ["Ga", 0.1667, 0.8333, 0.373], ["Ga", 0.0, 0.0, 0.373], ["Ga", 0.1667, 0.3333, 0.373], ["Ga", 0.3333, 0.6667, 0.373], ["Ga", 0.3333, 0.1667, 0.373], ["Ga", 0.5, 0.5, 0.373], ["Ga", 0.6667, 0.8333, 0.373], ["Ga", 0.5, 0.0, 0.373], ["Ga", 0.6667, 0.3333, 0.373], ["Ga", 0.8333, 0.6667, 0.373], ["Ga", 0.8333, 0.1667, 0.373], ["N", 0.1667, 0.6667, 0.3594], ["N", 0.3333, 1.0, 0.3594], ["N", 0.1667, 0.1667, 0.3594], ["N", 0.3333, 0.5, 0.3594], ["N", 0.5, 0.8333, 0.3594], ["N", 0.5, 0.3333, 0.3594], ["N", 0.6667, 0.6667, 0.3594], ["N", 0.8333, 1.0, 0.3594], ["N", 0.6667, 0.1667, 0.3594], ["N", 0.8333, 0.5, 0.3594], ["N", 0.0, 0.8333, 0.3594], ["N", 1.0, 0.3333, 0.3594], ["H", 0.3333, 1.0, 0.3379], ["H", 0.1667, 0.1667, 0.3379], ["H", 0.3333, 0.5, 0.3379], ["H", 0.5, 0.8333, 0.3379], ["H", 0.6667, 0.6667, 0.3379], ["H", 0.6667, 0.1667, 0.3379], ["H", 0.8333, 0.5, 0.3379], ["H", 0.0, 0.8333, 0.3379], ["H", 1.0, 0.3333, 0.3379], ["Ga", 0.9853, 0.4884, 0.0014], ["Ga", 0.1667, 0.8298, 0.9988], ["Ga", 0.0051, 0.9989, 0.9999], ["Ga", 0.164, 0.3281, 0.0015], ["Ga", 0.3243, 0.6592, 1.0], ["Ga", 0.3306, 0.1678, 0.9967], ["Ga", 0.4993, 0.4958, 0.002], ["Ga", 0.6619, 0.8273, 0.0013], ["Ga", 0.5068, 0.9941, 0.9976], ["Ga", 0.6663, 0.3315, 0.998], ["Ga", 0.8348, 0.6658, 0.0023], ["Ga", 0.8352, 0.1696, 0.0042], ["N", 0.1562, 0.6573, 0.0136], ["N", 0.3393, 0.001, 0.0103], ["N", 0.1678, 0.1636, 0.015], ["N", 0.3322, 0.4967, 0.0131], ["N", 0.4945, 0.8248, 0.0138], ["N", 0.4971, 0.3299, 0.014], ["N", 0.6647, 0.6651, 0.0145], ["N", 0.8319, 0.9973, 0.0118], ["N", 0.6659, 0.1646, 0.0129], ["N", 0.8247, 0.4967, 0.0152], ["N", 0.0023, 0.8324, 0.0138], ["N", 1.0, 0.3315, 0.0156], ["Ga", 0.165, 0.6657, 0.0546], ["Ga", 0.3346, 0.0013, 0.053], ["Ga", 0.1681, 0.1664, 0.055], ["Ga", 0.3333, 0.4998, 0.0547], ["Ga", 0.4987, 0.8324, 0.0548], ["Ga", 0.4991, 0.3319, 0.0545], ["Ga", 0.6663, 0.666, 0.0555], ["Ga", 0.8339, 0.9993, 0.0548], ["Ga", 0.6653, 0.1668, 0.0546], ["Ga", 0.8316, 0.4989, 0.0554], ["Ga", 0.0013, 0.8336, 0.0548], ["Ga", 0.001, 0.3341, 0.0561], ["N", 0.0, 0.5, 0.0683], ["N", 0.1667, 0.8333, 0.0683], ["N", 0.0, 0.0, 0.0683], ["N", 0.1667, 0.3333, 0.0683], ["N", 0.3333, 0.6667, 0.0683], ["N", 0.3333, 0.1667, 0.0683], ["N", 0.5, 0.5, 0.0683], ["N", 0.6667, 0.8333, 0.0683], ["N", 0.5, 0.0, 0.0683], ["N", 0.6667, 0.3333, 0.0683], ["N", 0.8333, 0.6667, 0.0683], ["N", 0.8333, 0.1667, 0.0683], ["Ga", 0.0, 0.5, 0.1096], ["Ga", 0.1667, 0.8333, 0.1096], ["Ga", 0.0, 0.0, 0.1096], ["Ga", 0.1667, 0.3333, 0.1096], ["Ga", 0.3333, 0.6667, 0.1096], ["Ga", 0.3333, 0.1667, 0.1096], ["Ga", 0.5, 0.5, 0.1096], ["Ga", 0.6667, 0.8333, 0.1096], ["Ga", 0.5, 0.0, 0.1096], ["Ga", 0.6667, 0.3333, 0.1096], ["Ga", 0.8333, 0.6667, 0.1096], ["Ga", 0.8333, 0.1667, 0.1096], ["N", 0.1667, 0.6667, 0.1232], ["N", 0.3333, 1.0, 0.1232], ["N", 0.1667, 0.1667, 0.1232], ["N", 0.3333, 0.5, 0.1232], ["N", 0.5, 0.8333, 0.1232], ["N", 0.5, 0.3333, 0.1232], ["N", 0.6667, 0.6667, 0.1232], ["N", 0.8333, 1.0, 0.1232], ["N", 0.6667, 0.1667, 0.1232], ["N", 0.8333, 0.5, 0.1232], ["N", 0.0, 0.8333, 0.1232], ["N", 1.0, 0.3333, 0.1232], ["Ga", 0.1667, 0.6667, 0.1645], ["Ga", 0.3333, 1.0, 0.1645], ["Ga", 0.1667, 0.1667, 0.1645], ["Ga", 0.3333, 0.5, 0.1645], ["Ga", 0.5, 0.8333, 0.1645], ["Ga", 0.5, 0.3333, 0.1645], ["Ga", 0.6667, 0.6667, 0.1645], ["Ga", 0.8333, 1.0, 0.1645], ["Ga", 0.6667, 0.1667, 0.1645], ["Ga", 0.8333, 0.5, 0.1645], ["Ga", 0.0, 0.8333, 0.1645], ["Ga", 1.0, 0.3333, 0.1645], ["N", 0.0, 0.5, 0.178], ["N", 0.1667, 0.8333, 0.178], ["N", 0.0, 0.0, 0.178], ["N", 0.1667, 0.3333, 0.178], ["N", 0.3333, 0.6667, 0.178], ["N", 0.3333, 0.1667, 0.178], ["N", 0.5, 0.5, 0.178], ["N", 0.6667, 0.8333, 0.178], ["N", 0.5, 0.0, 0.178], ["N", 0.6667, 0.3333, 0.178], ["N", 0.8333, 0.6667, 0.178], ["N", 0.8333, 0.1667, 0.178], ["Ga", 0.0, 0.5, 0.2193], ["Ga", 0.1667, 0.8333, 0.2193], ["Ga", 0.0, 0.0, 0.2193], ["Ga", 0.1667, 0.3333, 0.2193], ["Ga", 0.3333, 0.6667, 0.2193], ["Ga", 0.3333, 0.1667, 0.2193], ["Ga", 0.5, 0.5, 0.2193], ["Ga", 0.6667, 0.8333, 0.2193], ["Ga", 0.5, 0.0, 0.2193], ["Ga", 0.6667, 0.3333, 0.2193], ["Ga", 0.8333, 0.6667, 0.2193], ["Ga", 0.8333, 0.1667, 0.2193], ["N", 0.1667, 0.6667, 0.2328], ["N", 0.3333, 1.0, 0.2328], ["N", 0.1667, 0.1667, 0.2328], ["N", 0.3333, 0.5, 0.2328], ["N", 0.5, 0.8333, 0.2328], ["N", 0.5, 0.3333, 0.2328], ["N", 0.6667, 0.6667, 0.2328], ["N", 0.8333, 1.0, 0.2328], ["N", 0.6667, 0.1667, 0.2328], ["N", 0.8333, 0.5, 0.2328], ["N", 0.0, 0.8333, 0.2328], ["N", 1.0, 0.3333, 0.2328], ["H", 0.3333, 1.0, 0.2543], ["H", 0.1667, 0.1667, 0.2543], ["H", 0.3333, 0.5, 0.2543], ["H", 0.5, 0.8333, 0.2543], ["H", 0.6667, 0.6667, 0.2543], ["H", 0.6667, 0.1667, 0.2543], ["H", 0.8333, 0.5, 0.2543], ["H", 0.0, 0.8333, 0.2543], ["H", 1.0, 0.3333, 0.2543], ["Si", 0.8403, 0.1532, 0.8495], ["O", 0.3597, 0.5876, 0.8289], ["O", 0.3034, 0.8027, 0.6237], ["Si", 0.6855, 0.6431, 0.9483], ["O", 0.6406, 0.8622, 0.633], ["O", 0.004, 0.5587, 0.6272], ["N", 0.1627, 0.0337, 0.6819], ["O", 0.6682, 0.3736, 0.6299], ["O", 0.2158, 0.9063, 0.8521], ["Si", 0.364, 0.3597, 0.7383], ["O", 0.5894, 0.9716, 0.9645], ["O", 0.7677, 0.5402, 0.7671], ["Si", 0.6003, 0.8652, 0.7044], ["Si", 0.5072, 0.5818, 0.8221], ["Si", 0.6066, 0.4447, 0.7804], ["Si", 0.1438, 0.7432, 0.8418], ["O", 0.3034, 0.6536, 0.9621], ["N", 0.8356, 0.1387, 0.6344], ["O", 0.9856, 0.0066, 0.7253], ["Er", 0.7907, 0.9271, 0.8053], ["Si", 0.3379, 0.1009, 0.6862], ["O", 0.8731, 0.3876, 0.9701], ["Si", 0.7603, 0.189, 0.7039], ["O", 0.4872, 0.4613, 0.8436], ["O", 0.8608, 0.1392, 0.8823], ["O", 0.844, 0.2918, 0.8369], ["Si", 0.1152, 0.9629, 0.6491], ["O", 0.5233, 0.3522, 0.9146], ["O", 0.5402, 0.0327, 0.6307], ["O", 0.8186, 0.6573, 0.9641], ["N", 0.6766, 0.0246, 0.6834], ["N", 0.6358, 0.3791, 0.8113], ["O", 0.192, 0.5067, 0.71], ["Si", 0.6799, 0.4658, 0.9033], ["O", 0.5236, 0.0968, 0.7602], ["O", 0.3314, 0.4599, 0.6702], ["O", 0.2963, 0.3891, 0.7653], ["O", 0.4442, 0.8644, 0.8715], ["O", 0.6166, 0.7456, 0.8266], ["Si", 0.9921, 0.162, 0.6463], ["O", 0.9817, 0.6724, 0.8358], ["N", 0.3131, 0.2184, 0.957], ["O", 0.3979, 0.3752, 0.624], ["O", 0.5494, 0.816, 0.9161], ["O", 0.0314, 0.3089, 0.7564], ["O", 0.9071, 0.3298, 0.6935], ["O", 0.3771, 0.9874, 0.6729], ["Si", 0.327, 0.0699, 0.8391], ["N", 0.5019, 0.3351, 0.7516], ["Si", 0.1639, 0.3941, 0.7768], ["Si", 0.4081, 0.7632, 0.8977], ["O", 0.4296, 0.5037, 0.7204], ["Si", 0.2081, 0.7027, 0.9448], ["O", 0.463, 0.7219, 0.6919], ["O", 0.1848, 0.8165, 0.9613], ["O", 0.115, 0.2917, 0.9648], ["O", 0.541, 0.5426, 0.7906], ["O", 0.84, 0.5487, 0.6696], ["Si", 0.4752, 0.9269, 0.7596], ["O", 0.0708, 0.1659, 0.9176], ["O", 0.1685, 0.6153, 0.8558], ["O", 0.6868, 0.4538, 0.8691], ["Si", 0.6471, 0.9073, 0.9415], ["Si", 0.0353, 0.4878, 0.7031], ["O", 0.7839, 0.6553, 0.6274], ["O", 0.7971, 0.1443, 0.7337], ["Si", 0.0967, 0.1132, 0.703], ["O", 0.7992, 0.4443, 0.918], ["O", 0.9628, 0.5305, 0.7287], ["O", 0.214, 0.1394, 0.8328], ["Si", 0.559, 0.3611, 0.8458], ["Si", 0.1895, 0.6994, 0.7794], ["Er", 0.6304, 0.158, 0.8076], ["Si", 0.5231, 0.2036, 0.7359], ["O", 0.3555, 0.6015, 0.8859], ["O", 0.668, 0.7819, 0.9587], ["O", 0.6956, 0.6159, 0.915], ["O", 0.8127, 0.3278, 0.776], ["O", 0.4096, 0.255, 0.6721], ["O", 0.5337, 0.9028, 0.7308], ["Si", 0.6768, 0.0112, 0.6467], ["Si", 0.9203, 0.1602, 0.9142], ["O", 0.0156, 0.1607, 0.6803], ["O", 0.1795, 0.3606, 0.8579], ["O", 0.7213, 0.83, 0.7141], ["O", 0.9296, 0.3035, 0.9234], ["O", 0.0483, 0.7959, 0.6507], ["O", 0.8174, 0.1115, 0.7872], ["Si", 0.8652, 0.226, 0.7632], ["O", 0.9024, 0.7369, 0.7296], ["O", 0.011, 0.0173, 0.6343], ["O", 0.5499, 0.9091, 0.7869], ["O", 0.0413, 0.0188, 0.9625], ["Si", 0.9115, 0.6182, 0.7479], ["O", 0.0881, 0.6085, 0.6792], ["Si", 0.1398, 0.1738, 0.9495], ["O", 0.5816, 0.2801, 0.9633], ["Si", 0.3516, 0.5548, 0.6979], ["O", 0.6479, 0.2409, 0.7128], ["O", 0.2878, 0.7684, 0.9154], ["O", 0.5375, 0.499, 0.9604], ["Si", 0.8533, 0.8555, 0.7344], ["O", 0.3793, 0.1082, 0.7189], ["O", 0.5874, 0.5135, 0.6639], ["Si", 0.4268, 0.3978, 0.6576], ["Si", 0.1357, 0.2314, 0.8346], ["O", 0.3061, 0.8182, 0.7593], ["O", 0.0586, 0.5705, 0.9359], ["O", 0.1869, 0.5515, 0.7785], ["Si", 0.7173, 0.5178, 0.6471], ["O", 0.0307, 0.6704, 0.7737], ["N", 0.2594, 0.0173, 0.6266], ["O", 0.6928, 0.0263, 0.8369], ["O", 0.2315, 0.2383, 0.7199], ["Er", 0.8725, 0.4792, 0.8135], ["Si", 0.2584, 0.5322, 0.8583], ["Si", 0.3687, 0.9537, 0.6395], ["O", 0.8004, 0.0265, 0.9317], ["Er", 0.4635, 0.8383, 0.8298], ["O", 0.1158, 0.2927, 0.631], ["Si", 0.9952, 0.6296, 0.6556], ["Si", 0.9126, 0.4271, 0.9369], ["N", 0.467, 0.1967, 0.8549], ["Si", 0.4805, 0.3245, 0.9476], ["O", 0.1381, 0.317, 0.8065], ["O", 0.9637, 0.1179, 0.8367], ["O", 0.2296, 0.7533, 0.8117], ["O", 0.8217, 0.8544, 0.7671], ["O", 0.4007, 0.0243, 0.8138]]}, "structure_after_r2scan": {"lattice_angstrom": [[9.567, 5.524, 0.0], [-9.567, 5.524, 0.0], [0.0, 0.0, 47.375]], "sites_fractional": [["Ga", 0.9999, 0.5075, 0.5907], ["Ga", 0.1836, 0.8423, 0.5928], ["Ga", 0.0029, 0.002, 0.5912], ["Ga", 0.1679, 0.3362, 0.5939], ["Ga", 0.3326, 0.6835, 0.5911], ["Ga", 0.3323, 0.1609, 0.594], ["Ga", 0.4922, 0.49, 0.5924], ["Ga", 0.6667, 0.8337, 0.5945], ["Ga", 0.514, 0.0083, 0.5879], ["Ga", 0.6698, 0.3408, 0.5927], ["Ga", 0.8303, 0.6662, 0.5911], ["Ga", 0.8413, 0.1719, 0.594], ["N", 0.1664, 0.6711, 0.5768], ["N", 0.3458, 0.0046, 0.5764], ["N", 0.1704, 0.1693, 0.5794], ["N", 0.3311, 0.5088, 0.5809], ["N", 0.5058, 0.8371, 0.5781], ["N", 0.498, 0.327, 0.5781], ["N", 0.6583, 0.6652, 0.5792], ["N", 0.8351, 0.9993, 0.5794], ["N", 0.6791, 0.1772, 0.579], ["N", 0.8328, 0.5031, 0.5771], ["N", 0.0063, 0.8355, 0.5806], ["N", 0.0024, 0.3387, 0.5794], ["Ga", 0.1664, 0.6672, 0.5366], ["Ga", 0.3344, 0.0009, 0.5364], ["Ga", 0.1682, 0.1676, 0.5379], ["Ga", 0.3327, 0.5011, 0.5383], ["Ga", 0.501, 0.8331, 0.5369], ["Ga", 0.4996, 0.3316, 0.5375], ["Ga", 0.6647, 0.6666, 0.5379], ["Ga", 0.833, 0.9996, 0.5379], ["Ga", 0.6697, 0.1698, 0.5374], ["Ga", 0.8329, 0.5, 0.5369], ["Ga", 0.0013, 0.8334, 0.5381], ["Ga", 0.0001, 0.3339, 0.5381], ["N", 0.0, 0.5, 0.5239], ["N", 0.1667, 0.8333, 0.5239], ["N", 0.0, 0.0, 0.5239], ["N", 0.1667, 0.3333, 0.5239], ["N", 0.3333, 0.6667, 0.5239], ["N", 0.3333, 0.1667, 0.5239], ["N", 0.5, 0.5, 0.5239], ["N", 0.6667, 0.8333, 0.5239], ["N", 0.5, 0.0, 0.5239], ["N", 0.6667, 0.3333, 0.5239], ["N", 0.8333, 0.6667, 0.5239], ["N", 0.8333, 0.1667, 0.5239], ["Ga", 0.0, 0.5, 0.4826], ["Ga", 0.1667, 0.8333, 0.4826], ["Ga", 0.0, 0.0, 0.4826], ["Ga", 0.1667, 0.3333, 0.4826], ["Ga", 0.3333, 0.6667, 0.4826], ["Ga", 0.3333, 0.1667, 0.4826], ["Ga", 0.5, 0.5, 0.4826], ["Ga", 0.6667, 0.8333, 0.4826], ["Ga", 0.5, 0.0, 0.4826], ["Ga", 0.6667, 0.3333, 0.4826], ["Ga", 0.8333, 0.6667, 0.4826], ["Ga", 0.8333, 0.1667, 0.4826], ["N", 0.1667, 0.6667, 0.4691], ["N", 0.3333, 1.0, 0.4691], ["N", 0.1667, 0.1667, 0.4691], ["N", 0.3333, 0.5, 0.4691], ["N", 0.5, 0.8333, 0.4691], ["N", 0.5, 0.3333, 0.4691], ["N", 0.6667, 0.6667, 0.4691], ["N", 0.8333, 1.0, 0.4691], ["N", 0.6667, 0.1667, 0.4691], ["N", 0.8333, 0.5, 0.4691], ["N", 0.0, 0.8333, 0.4691], ["N", 1.0, 0.3333, 0.4691], ["Ga", 0.1667, 0.6667, 0.4278], ["Ga", 0.3333, 1.0, 0.4278], ["Ga", 0.1667, 0.1667, 0.4278], ["Ga", 0.3333, 0.5, 0.4278], ["Ga", 0.5, 0.8333, 0.4278], ["Ga", 0.5, 0.3333, 0.4278], ["Ga", 0.6667, 0.6667, 0.4278], ["Ga", 0.8333, 1.0, 0.4278], ["Ga", 0.6667, 0.1667, 0.4278], ["Ga", 0.8333, 0.5, 0.4278], ["Ga", 0.0, 0.8333, 0.4278], ["Ga", 1.0, 0.3333, 0.4278], ["N", 0.0, 0.5, 0.4143], ["N", 0.1667, 0.8333, 0.4143], ["N", 0.0, 0.0, 0.4143], ["N", 0.1667, 0.3333, 0.4143], ["N", 0.3333, 0.6667, 0.4143], ["N", 0.3333, 0.1667, 0.4143], ["N", 0.5, 0.5, 0.4143], ["N", 0.6667, 0.8333, 0.4143], ["N", 0.5, 0.0, 0.4143], ["N", 0.6667, 0.3333, 0.4143], ["N", 0.8333, 0.6667, 0.4143], ["N", 0.8333, 0.1667, 0.4143], ["Ga", 0.0, 0.5, 0.373], ["Ga", 0.1667, 0.8333, 0.373], ["Ga", 0.0, 0.0, 0.373], ["Ga", 0.1667, 0.3333, 0.373], ["Ga", 0.3333, 0.6667, 0.373], ["Ga", 0.3333, 0.1667, 0.373], ["Ga", 0.5, 0.5, 0.373], ["Ga", 0.6667, 0.8333, 0.373], ["Ga", 0.5, 0.0, 0.373], ["Ga", 0.6667, 0.3333, 0.373], ["Ga", 0.8333, 0.6667, 0.373], ["Ga", 0.8333, 0.1667, 0.373], ["N", 0.1667, 0.6667, 0.3594], ["N", 0.3333, 1.0, 0.3594], ["N", 0.1667, 0.1667, 0.3594], ["N", 0.3333, 0.5, 0.3594], ["N", 0.5, 0.8333, 0.3594], ["N", 0.5, 0.3333, 0.3594], ["N", 0.6667, 0.6667, 0.3594], ["N", 0.8333, 1.0, 0.3594], ["N", 0.6667, 0.1667, 0.3594], ["N", 0.8333, 0.5, 0.3594], ["N", 0.0, 0.8333, 0.3594], ["N", 1.0, 0.3333, 0.3594], ["H", 0.3333, 1.0, 0.3379], ["H", 0.1667, 0.1667, 0.3379], ["H", 0.3333, 0.5, 0.3379], ["H", 0.5, 0.8333, 0.3379], ["H", 0.6667, 0.6667, 0.3379], ["H", 0.6667, 0.1667, 0.3379], ["H", 0.8333, 0.5, 0.3379], ["H", 0.0, 0.8333, 0.3379], ["H", 1.0, 0.3333, 0.3379], ["Ga", 0.9828, 0.4868, 0.0014], ["Ga", 0.166, 0.8303, 0.9983], ["Ga", 0.0037, 0.0, 0.9999], ["Ga", 0.1626, 0.3281, 0.0014], ["Ga", 0.3232, 0.6595, 0.9999], ["Ga", 0.3297, 0.1691, 0.9968], ["Ga", 0.4994, 0.4969, 0.0019], ["Ga", 0.6613, 0.8302, 0.0008], ["Ga", 0.507, 0.9948, 0.9978], ["Ga", 0.6648, 0.33, 0.998], ["Ga", 0.8337, 0.6667, 0.0021], ["Ga", 0.8345, 0.1731, 0.0024], ["N", 0.1546, 0.6572, 0.0133], ["N", 0.3382, 0.0013, 0.0102], ["N", 0.167, 0.164, 0.015], ["N", 0.3317, 0.497, 0.0129], ["N", 0.4931, 0.8249, 0.0138], ["N", 0.4964, 0.3309, 0.014], ["N", 0.6642, 0.6672, 0.0142], ["N", 0.8312, 0.9998, 0.0115], ["N", 0.6647, 0.1644, 0.0132], ["N", 0.8237, 0.4975, 0.015], ["N", 0.0018, 0.8332, 0.0135], ["N", 0.9996, 0.332, 0.0157], ["Ga", 0.1647, 0.6656, 0.0544], ["Ga", 0.3345, 0.0013, 0.0529], ["Ga", 0.1679, 0.1665, 0.055], ["Ga", 0.3332, 0.4998, 0.0545], ["Ga", 0.4987, 0.8324, 0.0548], ["Ga", 0.499, 0.3321, 0.0545], ["Ga", 0.6662, 0.6664, 0.0553], ["Ga", 0.8338, 0.0001, 0.0544], ["Ga", 0.6655, 0.1667, 0.0546], ["Ga", 0.8314, 0.4991, 0.0553], ["Ga", 0.0013, 0.8337, 0.0546], ["Ga", 0.0006, 0.3337, 0.056], ["N", 0.0, 0.5, 0.0683], ["N", 0.1667, 0.8333, 0.0683], ["N", 0.0, 0.0, 0.0683], ["N", 0.1667, 0.3333, 0.0683], ["N", 0.3333, 0.6667, 0.0683], ["N", 0.3333, 0.1667, 0.0683], ["N", 0.5, 0.5, 0.0683], ["N", 0.6667, 0.8333, 0.0683], ["N", 0.5, 0.0, 0.0683], ["N", 0.6667, 0.3333, 0.0683], ["N", 0.8333, 0.6667, 0.0683], ["N", 0.8333, 0.1667, 0.0683], ["Ga", 0.0, 0.5, 0.1096], ["Ga", 0.1667, 0.8333, 0.1096], ["Ga", 0.0, 0.0, 0.1096], ["Ga", 0.1667, 0.3333, 0.1096], ["Ga", 0.3333, 0.6667, 0.1096], ["Ga", 0.3333, 0.1667, 0.1096], ["Ga", 0.5, 0.5, 0.1096], ["Ga", 0.6667, 0.8333, 0.1096], ["Ga", 0.5, 0.0, 0.1096], ["Ga", 0.6667, 0.3333, 0.1096], ["Ga", 0.8333, 0.6667, 0.1096], ["Ga", 0.8333, 0.1667, 0.1096], ["N", 0.1667, 0.6667, 0.1232], ["N", 0.3333, 1.0, 0.1232], ["N", 0.1667, 0.1667, 0.1232], ["N", 0.3333, 0.5, 0.1232], ["N", 0.5, 0.8333, 0.1232], ["N", 0.5, 0.3333, 0.1232], ["N", 0.6667, 0.6667, 0.1232], ["N", 0.8333, 1.0, 0.1232], ["N", 0.6667, 0.1667, 0.1232], ["N", 0.8333, 0.5, 0.1232], ["N", 0.0, 0.8333, 0.1232], ["N", 1.0, 0.3333, 0.1232], ["Ga", 0.1667, 0.6667, 0.1645], ["Ga", 0.3333, 1.0, 0.1645], ["Ga", 0.1667, 0.1667, 0.1645], ["Ga", 0.3333, 0.5, 0.1645], ["Ga", 0.5, 0.8333, 0.1645], ["Ga", 0.5, 0.3333, 0.1645], ["Ga", 0.6667, 0.6667, 0.1645], ["Ga", 0.8333, 1.0, 0.1645], ["Ga", 0.6667, 0.1667, 0.1645], ["Ga", 0.8333, 0.5, 0.1645], ["Ga", 0.0, 0.8333, 0.1645], ["Ga", 1.0, 0.3333, 0.1645], ["N", 0.0, 0.5, 0.178], ["N", 0.1667, 0.8333, 0.178], ["N", 0.0, 0.0, 0.178], ["N", 0.1667, 0.3333, 0.178], ["N", 0.3333, 0.6667, 0.178], ["N", 0.3333, 0.1667, 0.178], ["N", 0.5, 0.5, 0.178], ["N", 0.6667, 0.8333, 0.178], ["N", 0.5, 0.0, 0.178], ["N", 0.6667, 0.3333, 0.178], ["N", 0.8333, 0.6667, 0.178], ["N", 0.8333, 0.1667, 0.178], ["Ga", 0.0, 0.5, 0.2193], ["Ga", 0.1667, 0.8333, 0.2193], ["Ga", 0.0, 0.0, 0.2193], ["Ga", 0.1667, 0.3333, 0.2193], ["Ga", 0.3333, 0.6667, 0.2193], ["Ga", 0.3333, 0.1667, 0.2193], ["Ga", 0.5, 0.5, 0.2193], ["Ga", 0.6667, 0.8333, 0.2193], ["Ga", 0.5, 0.0, 0.2193], ["Ga", 0.6667, 0.3333, 0.2193], ["Ga", 0.8333, 0.6667, 0.2193], ["Ga", 0.8333, 0.1667, 0.2193], ["N", 0.1667, 0.6667, 0.2328], ["N", 0.3333, 1.0, 0.2328], ["N", 0.1667, 0.1667, 0.2328], ["N", 0.3333, 0.5, 0.2328], ["N", 0.5, 0.8333, 0.2328], ["N", 0.5, 0.3333, 0.2328], ["N", 0.6667, 0.6667, 0.2328], ["N", 0.8333, 1.0, 0.2328], ["N", 0.6667, 0.1667, 0.2328], ["N", 0.8333, 0.5, 0.2328], ["N", 0.0, 0.8333, 0.2328], ["N", 1.0, 0.3333, 0.2328], ["H", 0.3333, 1.0, 0.2543], ["H", 0.1667, 0.1667, 0.2543], ["H", 0.3333, 0.5, 0.2543], ["H", 0.5, 0.8333, 0.2543], ["H", 0.6667, 0.6667, 0.2543], ["H", 0.6667, 0.1667, 0.2543], ["H", 0.8333, 0.5, 0.2543], ["H", 0.0, 0.8333, 0.2543], ["H", 1.0, 0.3333, 0.2543], ["Si", 0.8415, 0.1549, 0.8478], ["O", 0.3621, 0.5879, 0.828], ["O", 0.3044, 0.8063, 0.6233], ["Si", 0.6836, 0.6403, 0.9478], ["O", 0.6433, 0.8634, 0.6326], ["O", 0.0092, 0.5597, 0.627], ["N", 0.1652, 0.0325, 0.6821], ["O", 0.6737, 0.3727, 0.6306], ["O", 0.2159, 0.903, 0.8504], ["Si", 0.3685, 0.3596, 0.7384], ["O", 0.5999, 0.9733, 0.9654], ["O", 0.7744, 0.542, 0.7673], ["Si", 0.6062, 0.8662, 0.7038], ["Si", 0.5112, 0.5853, 0.8215], ["Si", 0.6114, 0.4456, 0.7802], ["Si", 0.1446, 0.7394, 0.8402], ["O", 0.3053, 0.6564, 0.962], ["N", 0.8392, 0.1399, 0.6342], ["O", 0.9905, 0.0091, 0.7255], ["Er", 0.7816, 0.9273, 0.8032], ["Si", 0.3406, 0.0998, 0.6863], ["O", 0.8605, 0.3697, 0.9714], ["Si", 0.7649, 0.1904, 0.703], ["O", 0.4975, 0.4686, 0.8431], ["O", 0.8658, 0.1474, 0.8806], ["O", 0.8458, 0.293, 0.8346], ["Si", 0.1198, 0.9659, 0.649], ["O", 0.5207, 0.3497, 0.9147], ["O", 0.5429, 0.0337, 0.6305], ["O", 0.8152, 0.6534, 0.9639], ["N", 0.6796, 0.0251, 0.6829], ["N", 0.6392, 0.3766, 0.8109], ["O", 0.1955, 0.5083, 0.7098], ["Si", 0.6774, 0.4619, 0.9033], ["O", 0.5313, 0.0979, 0.7599], ["O", 0.3378, 0.46, 0.6711], ["O", 0.2985, 0.3804, 0.7661], ["O", 0.4396, 0.8575, 0.8712], ["O", 0.6165, 0.75, 0.8258], ["Si", 0.9957, 0.1631, 0.6463], ["O", 0.9831, 0.6673, 0.8335], ["N", 0.3088, 0.2181, 0.9571], ["O", 0.4096, 0.385, 0.6249], ["O", 0.534, 0.8082, 0.9174], ["O", 0.0362, 0.3108, 0.7554], ["O", 0.9114, 0.3319, 0.6924], ["O", 0.3788, 0.9858, 0.6728], ["Si", 0.3281, 0.0683, 0.8383], ["N", 0.5078, 0.3358, 0.7511], ["Si", 0.1683, 0.3938, 0.776], ["Si", 0.3984, 0.7543, 0.8971], ["O", 0.4318, 0.5073, 0.7217], ["Si", 0.2034, 0.6976, 0.9449], ["O", 0.4671, 0.7229, 0.6917], ["O", 0.1862, 0.8168, 0.9609], ["O", 0.1092, 0.2892, 0.965], ["O", 0.5467, 0.5444, 0.7902], ["O", 0.8482, 0.5531, 0.6696], ["Si", 0.4832, 0.9276, 0.7592], ["O", 0.0667, 0.1654, 0.9174], ["O", 0.1675, 0.6109, 0.8544], ["O", 0.6869, 0.4482, 0.8695], ["Si", 0.6439, 0.9027, 0.9408], ["Si", 0.0393, 0.4895, 0.7023], ["O", 0.781, 0.6522, 0.6276], ["O", 0.8038, 0.1463, 0.7325], ["Si", 0.1008, 0.1144, 0.7029], ["O", 0.7946, 0.4407, 0.9194], ["O", 0.9641, 0.5309, 0.7274], ["O", 0.2114, 0.1355, 0.8306], ["Si", 0.5604, 0.3606, 0.8455], ["Si", 0.1969, 0.6994, 0.7782], ["Er", 0.6378, 0.1594, 0.8057], ["Si", 0.5284, 0.2042, 0.7355], ["O", 0.3518, 0.5947, 0.8851], ["O", 0.6674, 0.7792, 0.958], ["O", 0.6935, 0.6128, 0.9146], ["O", 0.8172, 0.3311, 0.7743], ["O", 0.4126, 0.2537, 0.6721], ["O", 0.5441, 0.903, 0.7309], ["Si", 0.68, 0.0124, 0.6463], ["Si", 0.9159, 0.1567, 0.913], ["O", 0.0191, 0.161, 0.6801], ["O", 0.1808, 0.3569, 0.8568], ["O", 0.7281, 0.8307, 0.7124], ["O", 0.9193, 0.295, 0.9239], ["O", 0.0532, 0.7984, 0.6495], ["O", 0.8169, 0.1151, 0.7862], ["Si", 0.87, 0.2289, 0.7619], ["O", 0.9078, 0.7398, 0.7296], ["O", 0.0143, 0.0187, 0.6342], ["O", 0.5566, 0.9093, 0.7867], ["O", 0.0363, 0.0185, 0.9624], ["Si", 0.9161, 0.6192, 0.7473], ["O", 0.0959, 0.6126, 0.6788], ["Si", 0.1352, 0.173, 0.9492], ["O", 0.5747, 0.2757, 0.9637], ["Si", 0.3558, 0.5564, 0.6984], ["O", 0.6525, 0.2416, 0.7123], ["O", 0.2696, 0.7492, 0.9139], ["O", 0.5359, 0.4972, 0.9603], ["Si", 0.8569, 0.8572, 0.7338], ["O", 0.3836, 0.1067, 0.719], ["O", 0.5948, 0.5106, 0.6661], ["Si", 0.4344, 0.3998, 0.6585], ["Si", 0.1341, 0.228, 0.8331], ["O", 0.3141, 0.8209, 0.7586], ["O", 0.0499, 0.5604, 0.9405], ["O", 0.1985, 0.554, 0.7767], ["Si", 0.7217, 0.5171, 0.6478], ["O", 0.0377, 0.6692, 0.7726], ["N", 0.2653, 0.024, 0.627], ["O", 0.6913, 0.0291, 0.8359], ["O", 0.2372, 0.24, 0.7193], ["Er", 0.874, 0.4771, 0.8114], ["Si", 0.2584, 0.5288, 0.8569], ["Si", 0.3717, 0.9569, 0.6393], ["O", 0.7931, 0.0165, 0.9282], ["Er", 0.4653, 0.8426, 0.8294], ["O", 0.1207, 0.2937, 0.631], ["Si", 0.0022, 0.6328, 0.6552], ["Si", 0.9034, 0.417, 0.9383], ["N", 0.4582, 0.1993, 0.8551], ["Si", 0.4763, 0.3222, 0.9475], ["O", 0.1344, 0.3178, 0.8059], ["O", 0.961, 0.1158, 0.835], ["O", 0.2352, 0.7524, 0.8106], ["O", 0.8193, 0.8548, 0.7662], ["O", 0.4118, 0.0247, 0.8145]]}, "definitions": "The barrier for holes is the channel's valence edge less the insulator's, and that for electrons is the insulator's conduction edge less the channel's. By our own rule, the glass's valence edge passes over one filled level for every 20 anions, which in oxides usually puts it 0.2 to 0.7 eV under the highest, and with nitrogen can put it further. Its conduction edge passes over up to as many empty levels that are spread over fewer than ten atoms.", "run_times": ["r²SCAN and HSE06 on the channel's crystal in our DFT code (4 atoms): 11 s on 16 vCPUs (Intel Xeon).", "melt, quench and vibrations of the glass with PET-MAD, 6 runs (114 atoms): 1,240 to 2,476 s each on 4 vCPUs (AMD EPYC, Intel Xeon).", "r²SCAN relaxation of the glass in our DFT code, 6 runs (114 atoms): 163 to 349 s each on 16 vCPUs (AMD EPYC, Intel Xeon).", "levels of the glass in our DFT code, once with HSE06 and twice with dielectric-dependent PBE0, 6 runs (114 atoms): 225 to 334 s each on 16 vCPUs (AMD EPYC, Intel Xeon).", "melt and quench of the insulator on the channel with PET-MAD, 10 runs (297 atoms): 1,537 to 3,090 s each on 16 vCPUs (AMD EPYC).", "r²SCAN relaxation of the stack in our DFT code, 10 runs (387 atoms): 338 to 2,160 s each on 16 vCPUs (AMD EPYC, Intel Xeon)."]}